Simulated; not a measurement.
{"property": "formation energy and charge levels of a defect in a 2D semiconductor or insulator", "host": "monolayer SnSe (puckered)", "formula": "SnSe", "defect": "an adatom of Sb", "symbol": "Sb_ad", "series": ["Adatoms on monolayer SnSe, with what is put in changing", "Monolayers with Sb as an adatom, with the host changing"], "method": "Plane-wave PAW DFT in our DFT code, on a free-standing monolayer that repeats only in its plane, with no symmetry and no vibrations. r²SCAN+rVV10 made 106 rough relaxations in a cell of 48 sites at one k-point, from different sites, remade bonds, random moves and net spins, and from the lowest neutral shapes among 120 relaxations in a learned potential. The search had no starts from the learned potential PET-MAD. In 3,051 other cases its starts gave a neutral form over 0.1 eV (4% of a typical gap) below the other first starts' in 1.0%, and such a form of another defect in 2.4%. That test covered only neutral states. r²SCAN+rVV10 relaxed the lowest few at each charge in the main cell of 100 sites at Γ, and HSE06, which has no dispersion here, relaxed the lowest few of those, and each charge's shape at the next. r²SCAN+rVV10 also tried HSE06's lowest. rev-vdW-DF2 relaxed only r²SCAN+rVV10's lowest, or failing that HSE06's. Each of these three functionals has its own lattice, which is held. Forces were brought under 0.025 eV/Å. The charges from −2 to +2 were tried. The screened hybrid is a single point on HSE06's structure. It is r²SCAN with a share of exact exchange that follows the sheet's calculated screening, from 7% at short range to 100% at long range. Spin–orbit coupling is only in the values that name it, which are single points with any moment along the normal. Each listed charge's lowest state in the main cell was tested by our DFT code's search for lower electronic states. A charged cell is corrected to a lone defect by our own form of the dielectric-slab correction (after Komsa and others, Phys. Rev. X 4, 031044), with r²SCAN+rVV10's static polarisabilities and the far atoms' potentials.", "lab_check_and_known_error": "This kind missed its lab check for levels, sites and ionisation energies, and passed it for the type of doping. The levels were measured by tunnelling in Mo and W dichalcogenides on substrates, while these sheets are free, and are themselves uncertain by 0.1 to 0.35 eV. With spin–orbit shifts added, HSE06's one-electron levels missed 21 measured depths by 0.30 eV on average (14% of the gap, against a mark of 10%), mostly by being shallower, and ordered 87% of clearly different pairs rightly. Its charge transition levels missed 12 by 0.29 eV (15%), the screened hybrid's by 0.27 (14%), and both ordered only 55% rightly. HSE06 had the measured type of doping in 24 of 26 cases, and the site, shape or spin in 10 of 14, some of them measured on thicker crystals, and two hosts' ionisation energies missed by 3% on average. Before doubtful measurements were set aside those were 25 of 29, 10 of 15 and, for three hosts, 6%. No formation energy was checked against a measurement. In r²SCAN+rVV10, and mostly in Mo and W dichalcogenides, a cell about twice as large moved formation energies and levels by 0.02 eV on average (under 1% of the mean energy or gap), though a shallow carrier's can move by 0.2. In that functional VASP repeated 49 formation energies to 0.02 eV on average (0.7% of their mean size), and 99 levels to under 0.01 eV (0.3% of the gap). In 59 cases from across this kind, a search with three times the starts found an HSE06 state that was over 0.1 eV lower (4% of a typical gap) at 10 of 195 charges, by up to 0.85 eV, though at none in a Mo or W dichalcogenide.", "definitions": "A defect counts as named while its guests stay near their sites and no other atom leaves its own by most of a bond. Other defects of the same atoms, such as swaps, weren't searched in full. Charge transition levels are thermodynamic, between the lowest shapes and spins found at each charge, and include the weakly screened energy of charging a sheet in vacuum. Of the band gaps, only the screened hybrid's and G₀W₀'s have that energy too, so a level just beyond another method's edge (a negative depth) can be inside a free sheet's gap. The screened hybrid's depths can be a few tenths of an eV too large, as its gap is mostly wider than G₀W₀'s and lacks spin–orbit coupling. A substrate or a dielectric would narrow the gap, and make donors and acceptors shallower. A carrier spreads over the cell if its mean weight on the outer half of the atoms is over 60% of that on all. A charge that is only such a carrier isn't counted, and a method that doesn't hold a charge has no value for its levels. A defect that is positive at mid-gap acts as a donor, and one that is negative as an acceptor, while a neutral one may still be a deep trap. There two charges are given where a level lies within 0.1 eV, and a neutral defect's spread carrier counts as given up. The screening length is 2π times the in-plane polarisability. One-electron levels are Kohn–Sham eigenvalues above that method's valence band, aligned by the far atoms with no charge correction. They're among the ten bands on either side of the last filled one, less those that spread over the cell. Without spin or spin–orbit coupling each holds two electrons. HSE06's solid reservoirs have r²SCAN+rVV10's cells, which are scaled to its own minimum unless they hold layers, chains or molecules. In a limit that is rich in one of the host's elements, the monolayer sets the other's, and no further compound is considered. A method in which the monolayer is unstable against its elements has no such limits. Heights count from the bent sheet, and nearest atoms are in Å from the defect's middle, with z along the normal. Moments are Hirshfeld's. A small v is a vacancy.", "notes": ["Sb_ad(+2) is counted, in r²SCAN+rVV10 and the runs that start from it, with another shape. There: One Sb lies 1.53 Å beyond the sheet's outer plane of atoms, bridging two atoms, with 1 Se at 2.55 Å and 1 Sn at 2.83 Å.", "Sb_ad(-1) bends or strains the whole cell, so its energy depends on the cell's size.", "In the screened hybrid the charge +2 is stable over less than 0.15 eV, which is within the method's error."], "host_values": {"lattice_constants_Å": {"HSE06": [4.196, 4.51], "r²SCAN+rVV10": [4.168, 4.492], "rev-vdW-DF2": [4.267, 4.393]}, "bonds_in_HSE06_Å": {"Sn–Se": [2.69, 2.82]}, "band_gap_eV": {"HSE06": 1.6, "screened hybrid": 2.19, "r²SCAN+rVV10": 1.39, "rev-vdW-DF2": 1.01, "r²SCAN+rVV10 with spin–orbit coupling": 1.3, "G₀W₀ from r²SCAN, on HSE06's structure": 2.22}, "valence_band_from_the_vacuum_eV": {"HSE06": -4.77, "screened hybrid": -5.08, "r²SCAN+rVV10": -4.65, "rev-vdW-DF2": -4.53, "r²SCAN+rVV10 with spin–orbit coupling": -4.64}, "static_screening_length_in_r²SCAN+rVV10_Å": 116.7, "carriers_trapped_by_the_perfect_sheet": {"about": "In the same cells and methods, the sheet with no defect was searched for a pair of holes or of electrons that traps itself, from joined atoms and broken bonds, and in HSE06 for a single carrier, from a few distortions. A positive depth means that they are lower trapped than in the band, and a negative one that the state is metastable. No barrier to trapping was calculated, and none of this was checked against a measurement.", "states": [{"carriers": "two electrons", "structure_in_HSE06": "Of the host's atoms, these have drawn together: Se–Sn from 3.37 to 2.87 Å, Se–Sn from 3.37 to 2.95 Å and Sn–Sn from 4.20 to 3.13 Å. Of the host's atoms, these have drawn apart: Se–Sn from 2.82 to 3.43 Å (×2). The sheet bends by 0.4 Å across the cell.", "transition": "(0/-2)", "below_the_conduction_band_eV": {"HSE06": -0.22, "screened hybrid": 0.1, "r²SCAN+rVV10": -0.31}}]}, "formation_energy_eV_per_formula_unit": {"HSE06": -0.79, "r²SCAN+rVV10": -0.65, "rev-vdW-DF2": -0.69}}, "formation_energy_when_neutral_eV": {"from solid Sb (R-3m)": {"HSE06": 1.69, "r²SCAN+rVV10": 1.72, "rev-vdW-DF2": 1.75}}, "energy_released_as_the_free_neutral_atom_joins_the_sheet_eV": {"HSE06": 0.81, "r²SCAN+rVV10": 1.07, "rev-vdW-DF2": 1.18}, "charge_with_the_Fermi_level_at_mid_gap": {"HSE06": "+1 or -1", "screened hybrid": "0 or -1", "r²SCAN+rVV10": "0 or -1", "rev-vdW-DF2": "0 or -1"}, "charges_stable_within_the_gap": {"HSE06": [1, 0, -1], "screened hybrid": [2, 1, 0, -1]}, "charge_transition_levels": [{"transition": "(+2/+1)", "caution": "Some of these results are doubtful; see the notes after them.", "from_the_vacuum_eV": {"HSE06": -4.92, "screened hybrid": -4.95, "r²SCAN+rVV10": -4.92, "rev-vdW-DF2": -4.92, "r²SCAN+rVV10 with spin–orbit coupling": -4.93}, "above_the_valence_band_eV": {"HSE06": -0.14, "screened hybrid": 0.13, "r²SCAN+rVV10": -0.27, "rev-vdW-DF2": -0.39, "r²SCAN+rVV10 with spin–orbit coupling": -0.29}, "below_the_conduction_band_eV": {"HSE06": 1.74, "screened hybrid": 2.06, "r²SCAN+rVV10": 1.66, "rev-vdW-DF2": 1.4, "r²SCAN+rVV10 with spin–orbit coupling": 1.59}, "notes_on_the_results": {"caution": ["At the charge +2, r²SCAN+rVV10 has another shape or spin than HSE06, and rev-vdW-DF2 starts from that."]}}, {"transition": "(+1/0)", "from_the_vacuum_eV": {"HSE06": -4.05, "screened hybrid": -4.16, "r²SCAN+rVV10": -4.15, "rev-vdW-DF2": -4.25, "r²SCAN+rVV10 with spin–orbit coupling": -4.16}, "above_the_valence_band_eV": {"HSE06": 0.73, "screened hybrid": 0.93, "r²SCAN+rVV10": 0.5, "rev-vdW-DF2": 0.29, "r²SCAN+rVV10 with spin–orbit coupling": 0.48}, "below_the_conduction_band_eV": {"HSE06": 0.87, "screened hybrid": 1.26, "r²SCAN+rVV10": 0.89, "rev-vdW-DF2": 0.73, "r²SCAN+rVV10 with spin–orbit coupling": 0.82}}, {"transition": "(0/-1)", "from_the_vacuum_eV": {"HSE06": -3.98, "screened hybrid": -4.01, "r²SCAN+rVV10": -3.97, "rev-vdW-DF2": -4.0, "r²SCAN+rVV10 with spin–orbit coupling": -3.98}, "above_the_valence_band_eV": {"HSE06": 0.8, "screened hybrid": 1.07, "r²SCAN+rVV10": 0.68, "rev-vdW-DF2": 0.53, "r²SCAN+rVV10 with spin–orbit coupling": 0.67}, "below_the_conduction_band_eV": {"HSE06": 0.8, "screened hybrid": 1.12, "r²SCAN+rVV10": 0.7, "rev-vdW-DF2": 0.48, "r²SCAN+rVV10 with spin–orbit coupling": 0.63}}, {"transition": "(-1/-2)", "caution": "Some of these results are doubtful; see the notes after them.", "from_the_vacuum_eV": {"HSE06": -2.68, "screened hybrid": -2.72, "r²SCAN+rVV10": -2.74, "rev-vdW-DF2": -3.03, "r²SCAN+rVV10 with spin–orbit coupling": -2.77}, "above_the_valence_band_eV": {"HSE06": 2.09, "screened hybrid": 2.36, "r²SCAN+rVV10": 1.91, "rev-vdW-DF2": 1.5, "r²SCAN+rVV10 with spin–orbit coupling": 1.88}, "below_the_conduction_band_eV": {"HSE06": -0.49, "screened hybrid": -0.17, "r²SCAN+rVV10": -0.52, "rev-vdW-DF2": -0.49, "r²SCAN+rVV10 with spin–orbit coupling": -0.57}, "notes_on_the_results": {"caution": ["In HSE06 and the screened hybrid the perfect sheet's own level for trapped electrons is deeper than this one or within 0.2 eV of it, so in this step the defect holds them little better, if at all. At the charge -2 the carrier is lower when spread over the cell in HSE06, where a higher state that holds it is counted."]}}], "agreement_of_the_methods": "HSE06, r²SCAN+rVV10 and rev-vdW-DF2 agree on the sign of the formation energy from the elements, and span 0.06 eV, or 3% of the largest. HSE06, screened hybrid, r²SCAN+rVV10 and rev-vdW-DF2 agree on its charge at mid-gap, though a level lies close to there. From the vacuum, the 4 functionals' (+2/+1) levels span 0.03 eV, or 2% of HSE06's gap. From the vacuum, the 4 functionals' (+1/0) levels span 0.20 eV, or 13% of HSE06's gap. From the vacuum, the 4 functionals' (0/-1) levels span 0.04 eV, or 2% of HSE06's gap. From the vacuum, the 4 functionals' (-1/-2) levels span 0.35 eV, or 22% of HSE06's gap.", "states": [{"charge": 2, "method": "HSE06", "net_spin_μB": 1, "structure": "One Sb lies 1.58 Å beyond the sheet's outer plane of atoms, bridging two atoms, with 1 Se at 2.56 Å and 1 Sn at 2.81 Å.", "largest_moments_μB": ["Sb 0.70", "Se 0.06", "Se 0.05"], "Bader_charges_e": ["Sb +0.40"], "one_electron_levels_in_the_gap_eV": {"HSE06": ["0.88: down, empty, 54% on Sb, 24% on Se, 22% on Sn"], "r²SCAN+rVV10 with spin–orbit coupling": ["0.45: empty", "1.05: empty", "1.14: empty"]}, "charge_correction_eV": 1.84, "nearest_atoms": ["Sb 0.00 0.00 2.96", "Se 1.29 1.30 1.18", "Sn -0.70 -1.95 1.07", "Se -2.85 1.18 1.25", "Sn -0.94 3.28 1.40", "Sn 3.48 -1.51 1.43"], "next_states_found": [{"higher_by_eV": {"HSE06": 0.02}, "net_spin_μB": 1, "structure": "One Sb lies 1.56 Å beyond the sheet's outer plane of atoms, bridging two atoms, with 1 Se at 2.55 Å and 1 Sn at 2.82 Å."}, {"higher_by_eV": {"HSE06": 0.12}, "net_spin_μB": 1, "structure": "One Sb lies 1.51 Å beyond the sheet's outer plane of atoms, bridging two atoms, with 1 Se at 2.56 Å and 1 Sn at 2.80 Å. Of the host's atoms, these have drawn together: Se–Sn from 3.37 to 2.58 Å, Se–Sn from 3.37 to 2.77 Å, Se–Sn from 3.37 to 2.80 Å, Se–Sn from 3.37 to 2.82 Å and Se–Sn from 3.37 to 2.87 Å, among others. Of the host's atoms, these have drawn apart: Se–Sn from 2.82 to 3.29 Å, Se–Sn from 2.82 to 3.32 Å, Se–Sn from 2.82 to 3.34 Å, Se–Sn from 2.82 to 3.44 Å and Se–Sn from 2.82 to 3.50 Å, among others."}]}, {"charge": 1, "method": "HSE06", "net_spin_μB": 0, "structure": "One Sb lies 1.42 Å beyond the sheet's outer plane of atoms, bridging two atoms, with 1 Se at 2.56 Å and 2 Sn at 2.80 and 3.10 Å. The sheet bends by 0.2 Å across the cell.", "Bader_charges_e": ["Sb +0.13"], "one_electron_levels_in_the_gap_eV": {"HSE06": ["1.44: empty, 47% on Sn, 38% on Se, 14% on Sb"], "r²SCAN+rVV10 with spin–orbit coupling": ["1.11 (×2): empty"]}, "charge_correction_eV": 0.47, "nearest_atoms": ["Sb 0.00 0.00 2.96", "Se 0.48 1.71 1.11", "Sn -1.35 -1.72 1.22", "Sn 2.51 -1.54 2.00", "Se 0.58 -3.53 1.36", "Sn -1.73 3.43 1.52", "Se -3.59 1.32 1.31"], "next_states_found": [{"higher_by_eV": {"HSE06": 0.15}, "net_spin_μB": 0, "structure": "One Sb lies 1.43 Å beyond the sheet's outer plane of atoms, bridging two atoms, with 1 Se at 2.56 Å and 2 Sn at 2.81 and 3.04 Å. Of the host's atoms, these have drawn together: Se–Sn from 3.37 to 2.93 Å. Of the host's atoms, these have drawn apart: Se–Sn from 2.82 to 3.76 Å. The sheet bends by 0.3 Å across the cell."}]}, {"charge": 0, "method": "HSE06", "net_spin_μB": 1, "structure": "One Sb lies 1.48 Å beyond the sheet's outer plane of atoms, with 1 Se at 2.55 Å and 2 Sn at 2.99 Å. Of the host's atoms, these have drawn together: Se–Sn from 3.37 to 2.95 Å. Of the host's atoms, these have drawn apart: Se–Sn from 2.82 to 3.28 Å. The sheet bends by 0.4 Å across the cell.", "largest_moments_μB": ["Sb 0.40", "Sn 0.16", "Se 0.12"], "Bader_charges_e": ["Sb -0.00"], "one_electron_levels_in_the_gap_eV": {"HSE06": ["0.28: up, filled, 38% on Se, 32% on Sn, 30% on Sb", "0.04: down, filled, 39% on Se, 39% on Sn, 22% on Sb", "1.06: down, empty, 37% on Sn, 33% on Se, 30% on Sb"], "r²SCAN+rVV10 with spin–orbit coupling": ["0.05: filled", "0.26: filled", "0.79: empty"]}, "nearest_atoms": ["Sb 0.00 0.00 3.17", "Se -0.16 1.56 1.15", "Sn -2.10 -1.83 2.13", "Sn 1.88 -1.86 1.75", "Se -0.12 -3.75 1.63", "Sn 2.12 3.19 1.60"], "next_states_found": [{"higher_by_eV": {"HSE06": 0.25}, "net_spin_μB": 1, "structure": "One Sb lies 2.26 Å beyond the sheet's outer plane of atoms, bridging two atoms, with 2 Sn at 2.78 and 3.06 Å. Of the host's atoms, these have drawn apart: Se–Sn from 2.69 to 3.19 Å."}]}, {"charge": -1, "method": "HSE06", "net_spin_μB": 0, "structure": "One Sb lies 1.42 Å beyond the sheet's outer plane of atoms, with 1 Se at 2.57 Å and 2 Sn at 2.94 Å. Of the host's atoms, these have drawn together: Se–Sn from 3.37 to 2.90 Å (×2). Of the host's atoms, these have drawn apart: Se–Sn from 2.82 to 3.34 Å (×2). The sheet bends by 0.6 Å across the cell.", "Bader_charges_e": ["Sb -0.21"], "one_electron_levels_in_the_gap_eV": {"HSE06": ["0.30: filled, 38% on Sn, 33% on Se, 29% on Sb"], "r²SCAN+rVV10 with spin–orbit coupling": ["0.30 (×2): filled"]}, "charge_correction_eV": 0.44, "nearest_atoms": ["Sb 0.00 0.00 3.31", "Se -0.01 1.45 1.19", "Sn -1.99 -1.93 2.33", "Sn 2.00 -1.92 2.32", "Sn 2.27 3.05 1.67", "Sn -2.29 3.05 1.68", "Se 0.01 -3.93 1.86"], "next_states_found": [{"higher_by_eV": {"HSE06": 0.11}, "net_spin_μB": 0, "structure": "One Sb lies 1.38 Å beyond the sheet's outer plane of atoms, bridging two atoms, with 1 Se at 2.56 Å and 2 Sn at 2.91 and 2.96 Å. Of the host's atoms, these have drawn together: Se–Sn from 3.37 to 2.72 Å, Se–Sn from 3.37 to 2.81 Å, Se–Sn from 3.37 to 2.83 Å, Se–Sn from 3.37 to 2.87 Å and Se–Sn from 3.37 to 2.89 Å (×3), among others. Of the host's atoms, these have drawn apart: Se–Sn from 2.82 to 3.32 Å (×2), Se–Sn from 2.82 to 3.35 Å, Se–Sn from 2.82 to 3.55 Å, Se–Sn from 2.82 to 3.68 Å and Se–Sn from 2.82 to 4.09 Å. The sheet bends by 0.6 Å across the cell."}, {"higher_by_eV": {"HSE06": 0.74}, "net_spin_μB": 2, "structure": "One Sn lies 0.82 Å outwards and 0.76 Å sideways from a site of Sn, with 2 Se at 2.74 and 2.85 Å and 1 Sb at 2.97 Å. From it, that site's other neighbours are 2 Se at 3.77 and 3.82 Å. One Sb lies 2.81 Å beyond the sheet's outer plane of atoms, bridging two atoms, with 2 Sn at 2.97 and 3.10 Å. Of the host's atoms, these have drawn together: Se–Sn from 3.37 to 2.96 Å."}]}, {"charge": -2, "method": "HSE06", "net_spin_μB": 1, "structure": "One Sn lies 1.09 Å outwards and 0.75 Å sideways from a site of Sn, with 2 Se at 2.72 and 2.93 Å and 1 Sb at 2.90 Å. From it, that site's other neighbours are 2 Se at 3.84 and 4.18 Å. One Sb lies 3.00 Å beyond the sheet's outer plane of atoms, bridging two atoms, with 2 Sn at 2.90 and 2.96 Å. Of the host's atoms, these have drawn together: Se–Sn from 3.37 to 2.96 Å. Of the host's atoms, these have drawn apart: Se–Sn from 2.69 to 3.47 Å. The sheet bends by 0.2 Å across the cell.", "largest_moments_μB": ["Sb 0.84", "Sn 0.06"], "Bader_charges_e": ["Sn +0.67", "Sb -0.54"], "one_electron_levels_in_the_gap_eV": {"HSE06": ["0.17: up, filled, 42% on Se, 38% on Sn, 20% on Sb", "0.27: down, filled, 39% on Sn, 30% on Sb, 30% on Se", "1.38: down, empty, 51% on Sb, 33% on Sn, 16% on Se"], "r²SCAN+rVV10 with spin–orbit coupling": ["0.05: filled", "0.19: filled", "0.28: filled", "1.06: empty"]}, "charge_correction_eV": 2.07, "nearest_atoms": ["Sn -0.47 0.22 2.46", "Sb 1.65 -0.21 4.40", "Se 0.99 -1.78 1.31", "Se 0.90 2.39 1.05", "Sn 3.00 0.03 1.78", "Se -3.37 -2.06 1.37", "Se -1.21 0.19 -1.65", "Se -3.25 2.55 1.14", "Sn -3.17 -2.19 -1.29", "Sn 0.89 -2.04 -1.38", "Sn -3.19 2.07 -1.53", "Sn -5.32 -0.11 1.44"], "next_states_found": [{"higher_by_eV": {"HSE06": 0.03}, "net_spin_μB": 1, "structure": "One Sn lies 1.34 Å outwards and 0.94 Å sideways from a site of Sn, with 2 Se at 2.79 Å and 1 Sb at 2.91 Å. From it, that site's other neighbours are 1 Se at 4.46 Å. One Sb lies 2.94 Å beyond the sheet's outer plane of atoms, bridging two atoms, with 2 Sn at 2.91 and 2.97 Å. Of the host's atoms, these have drawn apart: Se–Sn from 2.69 to 3.36 Å. The sheet bends by 0.2 Å across the cell."}]}], "lowest_neutral_shapes_of_the_search": [{"method": "r²SCAN+rVV10, roughly, in the small cell", "above_the_lowest_eV": 0.0, "net_spin_μB": 1, "structure": "One Sb lies 1.46 Å beyond the sheet's outer plane of atoms, with 1 Se at 2.55 Å and 2 Sn at 2.97 and 3.00 Å. Of the host's atoms, these have drawn together: Se–Sn from 3.36 to 2.94 Å. The sheet bends by 0.2 Å across the cell."}, {"method": "r²SCAN+rVV10, roughly, in the small cell", "above_the_lowest_eV": 0.15, "net_spin_μB": 1, "structure": "One Sb lies 2.25 Å beyond the sheet's outer plane of atoms, bridging two atoms, with 2 Sn at 2.77 and 3.06 Å. Of the host's atoms, these have drawn apart: Se–Sn from 2.69 to 3.18 Å."}, {"method": "r²SCAN+rVV10, roughly, in the small cell", "above_the_lowest_eV": 0.28, "net_spin_μB": 1, "structure": "One Sb lies 1.52 Å beyond the sheet's outer plane of atoms, with 1 Se at 2.54 Å and 2 Sn at 2.95 and 3.07 Å. Of the host's atoms, these have drawn together: Se–Sn from 3.36 to 2.89 Å. Of the host's atoms, these have drawn apart: Se–Sn from 2.81 to 3.90 Å. The sheet bends by 0.2 Å across the cell."}, {"method": "r²SCAN+rVV10, roughly, in the small cell", "above_the_lowest_eV": 0.5, "net_spin_μB": 1, "structure": "One Sb lies 1.84 Å beyond the sheet's outer plane of atoms, bridging two atoms, with 1 Se at 2.60 Å and 2 Sn at 2.86 and 3.27 Å. Of the host's atoms, these have drawn together: Se–Sn from 3.36 to 2.96 Å. Of the host's atoms, these have drawn apart: Se–Sn from 2.81 to 3.76 Å."}], "run_times": ["r²SCAN+rVV10 single point in our DFT code (48 atoms): 23 s on 4 vCPUs (AMD EPYC).", "r²SCAN+rVV10 rough relaxations of the search, up to eight in turn, in our DFT code, 20 runs (49 atoms): 103 to 4,293 s each on 4 vCPUs (AMD EPYC 9755).", "relaxations with a learned potential, and not DFT (49 atoms): 3 s on one shared H100.", "r²SCAN+rVV10 single point in our DFT code, 7 runs (100 to 101 atoms): 43 to 183 s each on 16 vCPUs (AMD EPYC, AMD EPYC 9755).", "r²SCAN+rVV10 relaxation in our DFT code, 18 runs (101 atoms): 182 to 671 s each on 16 vCPUs (AMD EPYC 9755, Intel Xeon 6975P-C).", "HSE06 single point in our DFT code (100 atoms): 12 s on one H200.", "HSE06 relaxation in our DFT code, 21 runs (101 atoms): 13 to 44 s each on one H100.", "HSE06 search for a lower electronic state in our DFT code, 7 runs (101 atoms): 35 to 47 s each on one H100.", "r²SCAN+rVV10 search for a lower electronic state in our DFT code, 6 runs (101 atoms): 260 to 422 s each on 16 vCPUs (AMD EPYC 9755).", "screened hybrid single point in our DFT code (100 atoms): 36 s on one H200.", "screened hybrid single point with a search for a lower electronic state in our DFT code, 5 runs (101 atoms): 55 to 123 s each on one H100.", "rev-vdW-DF2 single point in our DFT code (100 atoms): 33 s on 16 vCPUs (AMD EPYC).", "rev-vdW-DF2 relaxation with a search for a lower electronic state in our DFT code, 5 runs (101 atoms): 144 to 444 s each on 16 vCPUs (AMD EPYC 9755).", "r²SCAN+rVV10 spin–orbit single point in our DFT code (100 atoms): 15 s on one H200.", "r²SCAN+rVV10 spin–orbit single point with a search for a lower electronic state in our DFT code, 5 runs (101 atoms): 13 to 36 s each on one H100."]}